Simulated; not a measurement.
{"formula": "LaFeC2", "space_group": "Cc", "property": "magnetic moments under pressure", "method": {"name": "r²SCAN, from cells of slightly less and more volume with the shape and atoms relaxed, at 0 K", "program": "dft", "known_error": "In our tests of r²SCAN on three strongly magnetic metals, the net moment's fall with pressure was within 12% of the measured one in two of them, but three times too small in YFe₂, and in 29 crystals whose d ln m/d ln V was 1 or more, another meta-GGA found no magnetic order in half, and typically differed by a factor of two in the rest."}, "notes": ["The remaining notes are on the crystal's structure and ground state.", "r²SCAN puts the magnetic metals Cr, Fe and Co too low in energy beside many of their compounds, so one that has been made can seem unstable, most of all where that element is among its competing phases.", "r²SCAN can give a metal moments that are too large, or that the real one lacks, and can choose the wrong order."], "caution": "The crystal's structure or ground state is in some doubt; see the notes after the results.", "values": {"log_moment_slope_with_log_volume": 1.4, "hydrostatic_bulk_modulus_GPa": 136}, "structure": {"cell": {"a": 5.508, "b": 5.514, "c": 7.532, "beta": 102.38}, "sites": [["La", "4a", 0, 0.0785, 0], ["Fe", "4a", 0.0445, 0.4372, 0.7048], ["C", "4a", 0.3261, 0.184, 0.7823], ["C", "4a", 0.473, 0.0748, 0.9354]], "relaxed_in": "r²SCAN", "starting_structure": "a calculated one from the Open Quantum Materials Database"}, "ground_state": {"method": "r²SCAN", "program": "dft", "energy_above_hull_meV_per_atom": 41, "magnetic_order": "antiferromagnetic"}, "notes_on_the_results": {"notes": ["With 2% less and more volume (steps of 0.02 in ln V), and the shape and atoms relaxed, in the same magnetic order, the pressure changes by +2.85 and −2.60 GPa, which is a bulk modulus of 136 GPa. Each 1% of volume changes a by 0.36%, b by 0.36% and c by 0.29%, and the angles too.", "The integral of the spin density's size, which is 0.57 μB per atom, changes by −2.82% when squeezed and by +2.78% when stretched, so d ln m/d ln V is 1.40.", "The remaining notes are on the crystal's structure and ground state.", "Another structure of this formula, one built by analogy in space group Amm2, lies 12 meV per atom below the crystal."]}, "run_times": {"this_property": ["r²SCAN relaxation in a fixed cell, 7 runs (8 atoms, 845 k-points, spin-polarised): from 70 s (2 steps) to 2.1 min (4 steps) on 16 vCPUs (AMD EPYC), summing to 12 min."]}}